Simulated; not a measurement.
{"formula": "Na6TiBr8", "space_group": "R-3m", "property": "magnetic ground state among collinear orders", "method": {"name": "r²SCAN+U+rVV10 (U = 1.4 eV on Ti)", "program": "dft", "known_error": "On oxides and halides with a U in our tests, it told rightly whether a magnet has a net moment or is an antiferromagnet in 158 of 184, missed measured ordered moments by 0.3 μB on average, and gave an order to 10 of 11 that really have none. Its competing phases and elements may have used any of our builds. Put on one zero, their energies agreed within 0.13 meV per atom in nine of ten, but about one magnetic run in fifty ended in another state."}, "notes": ["The moments are spins alone, and a site's is that within a sphere whose radius is about 0.4 of its atom's shortest bond.", "In our tests on five chlorides and bromides, the gap in r²SCAN with a U was up to 1.5 eV too narrow.", "With a U, an order of the d orbitals can distort a crystal far more than it really does."], "caution": "Some of these results are doubtful; see the notes after them.", "values": {"magnetic_order": "ferromagnetic", "kind_of_order_is_decided_in_this_method": false, "net_moment_μB_per_formula_unit": 2.0, "magnetisation_T": 0.058, "site_moments_μB": {"Ti": 1.66}, "list_of_orders": [{"order": "spins opposed in 2/3 of the Ti–Ti pairs at 8.27 Å", "energy_meV_per_magnetic_atom": -0.1}, {"order": "spins opposed in 1/3 of the Ti–Ti pairs at 8.27 Å", "energy_meV_per_magnetic_atom": -0.1}, {"order": "parallel spins", "energy_meV_per_magnetic_atom": 0}, {"order": "spins opposed in all of the Ti–Ti pairs at 8.27 Å", "energy_meV_per_magnetic_atom": 0.0}]}, "structure": {"cell": {"a": 8.303, "c": 20.233}, "sites": [["Na", "9d", 0.5, 0, 0.5], ["Na", "9e", 0.5, 0, 0], ["Ti", "3a", 0, 0, 0], ["Br", "6c", 0, 0, 0.2499], ["Br", "18h", 0.1565, 0.8435, 0.078]], "relaxed_in": "r²SCAN+U+rVV10 (U = 1.4 eV on Ti)", "starting_structure": "a calculated one, made by putting other elements into a structure from the Materials Project or the Crystallography Open Database and relaxing it with the learned potential PET-OMat"}, "ground_state": {"method": "r²SCAN+U+rVV10", "program": "dft", "energy_above_hull_meV_per_atom": 6}, "notes_on_the_results": {"notes": ["By their coarse meshes of k-points, the list's energies can be several meV off.", "The crystal's structure is within 0.1 Å of space group Fm-3m.", "The crystal's relaxation began in space group Fm-3m with 15 atoms in the primitive cell, and didn't keep that symmetry.", "The magnetic order is undecided, since the lowest states are too close to rank with confidence. One of them has opposed spins and no net moment, and the values are for another. The spins lie 8.3 Å or more apart and hardly couple, so they would be paramagnetic at all but the lowest temperatures.", "No state is clearly lower than this one, of those found from five collinear starts. The list's distances and energies, per Ti, are from rougher runs with fewer k-points, on the structure relaxed from parallel spins. With the full k-points, and relaxed only where that promised a gain, the best other state lies 0.1 meV per Ti lower. That is so slight that parallel spins are shown by convention. The gap depends on the order: in r²SCAN+U+rVV10 and on the same k-points, another state, with opposed spins and no net moment, has a gap that is 0.08 eV wider. The list leaves out the state without moments, which lies at +1831.", "The electrons with a U may settle in several states, and this is the lowest that a search found in this cell. The orbitals with a U have less symmetry than the starting structure, and the atoms were free to follow. A run that starts from free atoms' orbitals, with high parallel spins, ends instead in a metal. That lies 49 meV per atom above the lowest state that a search of the orbitals finds, with both on a starting guess that a learned potential had relaxed and DFT hadn't."]}}